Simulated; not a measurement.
{"formula": "Ca4Al6WO16", "space_group": "I-43m", "property": "orbital make-up of the electronic states", "method": {"name": "r²SCAN, with Löwdin's projections of the states", "program": "our DFT code", "known_error": "In our tests on 61 crystals, our DFT code and VASP agreed within 0.05 eV on a centre and 1 point on a share nine times in ten, but another choice of orbitals often changes a share by 10 to 60% of itself, and typically moves a centre by 0.1 eV, or by 0.3 for an early metal's d and 0.7 for a metal's p."}, "notes": ["Our DFT code projects the states on free atoms' orbitals, made orthogonal by Löwdin's method, and our own script averages over energy, so counts and shares are approximate.", "A shell's centre is the mean energy of the middle 80% of its filled states, over all its element's atoms, and its marks are the means around their 10% and 90% points. Its count includes its share of the bonds, so a formally empty shell has one too.", "What a shell has below the lowest energy that is counted, as in the 2s bands of N, O and F, is left out, so its count can be short.", "Energies are from the valence-band top, and states are counted down to −12 eV. A shell may have gaps between its marks, so its centre is a mean and needn't be a level. Weight in a distant band can pull a mark far out, and the centre too.", "The shares of the highest filled and the lowest empty state are means over any states that are degenerate with them. Those within 0.3 eV can differ, since a flatter band nearby can outweigh that state.", "The empty d shell of Ca is projected on for the shares, and not for the counts.", "The d shell of Ca is wide enough to take in part of the neighbours' states, so its weight in the filled states can be too high.", "These states are calculated without spin–orbit coupling, which would split W 5d.", "The remaining notes are on the crystal's structure and ground state.", "A real form can lie above another if it is made at high pressure or temperature. DFT can also misrank two forms, as r²SCAN puts rutile above anatase, and hcp Co above bcc.", "In a wide-gap oxide of Ti, V, Nb, Ta, Mo or W, the gap in r²SCAN is typically 0 to 15% below the measured edge of absorption, by our tests."], "caution": "Some of these results are doubtful; see the notes after them.", "structure": {"cell": {"a": 9.362}, "sites": [["Ca", "8c", 0.2501, 0.2501, 0.2501], ["Al", "12d", 0.25, 0.5, 0], ["W", "2a", 0, 0, 0], ["O", "8c", 0.3906, 0.3906, 0.3906], ["O", "24g", 0.1542, 0.1542, 0.458]], "relaxed_in": "r²SCAN", "starting_structure": "a calculated one from the Open Quantum Materials Database"}, "values": {"filled_shells": {"Al 3p": {"electrons_per_atom": 0.7, "centre_eV": -2.73, "lower_mark_eV": -4.0, "upper_mark_eV": -1.2}, "W 5d": {"electrons_per_atom": 3.2, "centre_eV": -3.94, "lower_mark_eV": -4.2, "upper_mark_eV": -3.6}, "O 2p": {"electrons_per_atom": 5.2, "centre_eV": -1.94, "lower_mark_eV": -4.2, "upper_mark_eV": -0.4}}, "shares_within_0.3_eV_of_the_valence_band_top_percent": {"O 2p": 96, "Ca 3d": 2, "Al 3p": 1, "the rest": 2}, "shares_within_0.3_eV_of_the_conduction_band_bottom_percent": {"Ca 3d": 7, "O 2p": 2, "Al 3p": 2, "W 5d": 1, "the rest": 89}, "shares_of_the_highest_filled_state_percent": {"O 2p": 98, "the rest": 2}, "shares_of_the_lowest_empty_state_percent": {"Ca 3d": 6, "the rest": 94}}, "ground_state": {"method": "r²SCAN", "program": "our DFT code", "energy_above_hull_meV_per_atom": 53, "magnetic_order": "none"}, "notes_on_the_results": {"notes": ["The rest of the states lies in shells that aren't named, such as most elements' outer s, or in no orbital, as between the atoms. At the conduction-band bottom it is so large that the named shells are a poor description. Most metals' empty p shells aren't projected on, so their neighbours' counts and shares take in part of that weight.", "The remaining notes are on the crystal's structure and ground state.", "Another structure of this formula, one from the Materials Project in space group I-4, lies 17 meV per atom below the crystal."]}, "run_times": {"this_property": ["Our DFT code, r²SCAN single point with density of states, 2 runs (27 atoms, 4×4×4 k-mesh, 9×9×9 k-mesh for the density of states): 26 to 29 s each on 16 vCPUs (AMD EPYC).", "Of these, the runs added for the analysis of the shells (methods run: r²SCAN) used 7.7 vCPU-minutes.", "Of these, the runs added for the analysis of the band edges (methods run: r²SCAN) used 6.9 vCPU-minutes.", "A calculation may also rest on runs that weren't added for it."]}}